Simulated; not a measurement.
{"formula": "La4AlTe3", "space_group": "P2/c", "property": "relaxed structure and formation energy", "method": {"name": "r²SCAN+rVV10", "program": "dft"}, "notes": ["A learned potential took the relaxation's first steps, and DFT finished it. No distortion of lower symmetry was looked for, except any that an order of spins or orbitals brings, so the crystal may be unstable against one.", "The values with spin–orbit coupling rest on a further run, with no atom moved. All the others leave it out.", "The hull is built from a list of measured and predicted phases of these elements, in the same method. Most of those were relaxed by a learned potential and then loosely by DFT, which in a few left the potential's cell as it was.", "The states at the Fermi level are averaged over about 0.1 eV.", "A label such as La1 counts that element's sites, in the structure's order.", "The formation energy is relative to double hcp La, fcc Al and trigonal Te.", "Our list of phases has no other structure of this formula, so none was compared."], "structure": {"cell": {"a": 7.964, "b": 9.159, "c": 7.873, "beta": 109.46}, "sites": [["La", "4g", 0.2406, 0.1205, 0.0008], ["La", "4g", 0.2412, 0.3645, 0.4908], ["Al", "2e", 0, 0.1249, 0.25], ["Te", "2e", 0, 0.6229, 0.25], ["Te", "2f", 0.5, 0.3792, 0.25], ["Te", "2f", 0.5, 0.8741, 0.25]], "relaxed_in": "r²SCAN+rVV10", "before_relaxation": {"source": "a calculated one from the Alexandria database", "space_group": "P2/c", "cell": {"a": 7.955, "b": 9.188, "c": 7.892, "beta": 109.56}, "sites": [["La", "4g", 0.2415, 0.1203, 0.0008], ["La", "4g", 0.2416, 0.3655, 0.4914], ["Al", "2e", 0, 0.1249, 0.25], ["Te", "2e", 0, 0.6238, 0.25], ["Te", "2f", 0.5, 0.3785, 0.25], ["Te", "2f", 0.5, 0.8738, 0.25]]}}, "values": {"formation_energy_eV_per_atom": -1.461, "energy_above_hull_meV_per_atom": 37, "cohesive_energy_eV_per_atom": 4.98, "band_gap_eV": 0.0, "states_at_fermi_level_per_eV_per_atom": 0.39, "unenhanced_sommerfeld_coefficient_mJ_per_K2_per_mol_of_atoms": 0.93, "density_g_per_cm3": 5.92, "volume_Å3_per_atom": 33.84, "magnetic_order": "none", "formation_energy_with_spin_orbit_eV_per_atom": -1.457, "band_gap_with_spin_orbit_eV": 0.0, "states_at_fermi_level_with_spin_orbit_per_eV_per_atom": 0.4, "dimensions_of_bonding": 3, "is_polar": false, "nearest_neighbours_Å": {"La–Al": 3.11, "La–Te": 3.22}, "neighbours": {"La1": "2 Al at 3.17 and 3.18 Å and 4 Te at 3.24 to 3.32 Å", "La2": "1 Al at 3.11 Å and 5 Te at 3.22 to 3.33 Å", "Al": "6 La (2 at 3.11, 2 at 3.17 and 2 at 3.18 Å) [octahedron]", "Te1": "6 La (2 at 3.23, 2 at 3.24 and 2 at 3.25 Å)", "Te2": "6 La (2 at 3.23, 2 at 3.32 and 2 at 3.33 Å)", "Te3": "6 La (2 at 3.22, 2 at 3.24 and 2 at 3.30 Å)"}, "lowest_mixture_of_other_formulas": [{"formula": "LaTe", "space_group": "Fm-3m", "share_of_atoms": 0.75, "formation_energy_eV_per_atom": -1.842, "structure_is_from": "the Materials Project"}, {"formula": "LaAl", "space_group": "Cmcm", "share_of_atoms": 0.25, "formation_energy_eV_per_atom": -0.467, "structure_is_from": "the Materials Project"}], "energy_above_that_mixture_meV_per_atom": 37}, "notes_on_the_results": {"notes": ["Through its 4 Te, La1 shares edges with 5 La, and corners with 10 La (La–Te–La 86 to 179°). Through its 5 Te, La2 shares edges with 8 La, and corners with 9 La (La–Te–La 86 to 179°). That count leaves out Al.", "No lower state came from starting with parallel spins."], "on_the_method": {"known_error": "On compounds with a large volume per atom in our tests, it missed measured formation enthalpies by 0.06 eV per atom and volumes by 1.7% on average. Its competing phases and elements may have used any of our builds. Put on one zero, their energies agreed within 0.13 meV per atom in nine of ten, but about one magnetic run in fifty ended in another state."}}, "run_times": {"relaxation_and_ground_state": ["The learned potential PET-MAD, first guess at the structure, which DFT may not use (16 atoms): 10 s on 4 vCPUs (AMD EPYC).", "r²SCAN+rVV10 single point (16 atoms, 16 k-points, spin-polarised): 22 s on 4 vCPUs (AMD EPYC).", "r²SCAN+rVV10 single point, 4 runs (16 atoms): from 6 s (60 k-points, light settings) to 33 s (60 k-points, spin-polarised, light settings) on 16 vCPUs, summing to 80 s.", "r²SCAN+rVV10 relaxation (16 atoms, 72 k-points, 5 steps): 22 s on 16 vCPUs (AMD EPYC).", "r²SCAN+rVV10 single point with band energies (16 atoms, 90 k-points, bands at 161 k-points): 36 s on 16 vCPUs (Intel Xeon).", "r²SCAN+rVV10 single point with density of states (16 atoms, 40 k-points, 320-point k-mesh for the density of states): 34 s on 16 vCPUs (Intel Xeon).", "r²SCAN+rVV10+SOC single point with density of states (16 atoms, 40 k-points, 320-point k-mesh for the density of states): 73 s on 16 vCPUs (AMD EPYC).", "Together these used 67 vCPU-minutes."]}}